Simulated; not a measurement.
{"material": "P6₃/mmc Hf(0001) on P4/mbm Mo₃B₂(110)", "family": "joints between two conductors", "design": {"substrate": "Mo3B2", "film": "Hf", "fit": 1}, "method": "One abrupt interface between two stoichiometric slabs in vacuum, at 0 K, with the film strained to the substrate. Indices are on the axes of each space group's standard setting. Each crystal was relaxed beforehand in r²SCAN+rVV10 in VASP. The learned potential PET-MAD ranked its faces and endings, and with D3 chose the arrangement, and but for magnetic metals and some other magnets set the film's thinning and inner displacements and each slab's far face, which DFT holds as they are. r²SCAN+rVV10 in our DFT code (PAW, 480 eV, dipole correction) relaxed up to 6 Å on each side of the interface, and the same atoms of each slab alone, for up to three pairs of endings. The values are those of the pair with the highest work of separation less the cost of its two cuts, which is the potential's less what the bare slabs gain in DFT.", "check_against_measurements": {"summary": "The works were compared with published values for 30 pairs. The 6 pairs of solid elements, whose values rest on estimated surface energies, were 0.27 J/m² off (root mean square), but the 24 of a metal on a carbide, nitride or boride, mostly measured as liquid drops and then raised by 28% (the median by which the solid metals' calculated surface energies exceed their liquids' measured surface tensions), were 1.3 J/m² too high on average, and their differences hardly beat predicting none (1.15 against 1.26 J/m²). The work functions of 41 faces, nearly all of elements, were 0.31 eV off, and 0.11 eV too low on average. Works between other compounds, and the distance, are unchecked. About a fifth of the library was added after this comparison: most of its magnets, ordered alloys and semimetals, every crystal of over 24 atoms, and those with Pr, Nd or a noble gas.", "properties": {"work of separation": {"bar": "missed, with an error in a change of 1.18 J/m², against a bar of 0.45 and 1.44 for predicting no change", "least_change_taken_as_resolved": "1.45 J/m²"}, "contact potential": {"bar": "missed, with an error in a change of 0.41 eV, against a bar of 0.30 and 0.82 for predicting no change", "least_change_taken_as_resolved": "0.45 eV"}}}, "warnings": ["Nothing tests how far the two crystals would react in time, or whether this interface could be grown. Other faces, endings or oxygen contents can give very different values."], "substrate": {"formula": "Mo3B2", "space_group": "P4/mbm", "lattice_lengths_A": [6.01, 6.01, 3.142], "face": "(110)", "cells_in_the_ending": 1, "outer_planes_before_relaxing": "B, Mo at 0.5 Å, Mo₂ at 1.2 Å, Mo at 1.8 Å", "on_the_relaxed_bare_face": "each element's outermost atom lies at a depth of 0.0 Å for B and 0.4 Å for Mo", "bare_work_function_eV": 5.06}, "film": {"formula": "Hf", "space_group": "P6_3/mmc", "lattice_lengths_A": [3.183, 3.183, 5.022], "face": "(0001)", "cells_in_the_ending": 1, "outer_planes_before_relaxing": "Hf, Hf at 2.5 Å", "note": "The lattice lengths are the unstrained crystal's, and the bare levels the strained film's.", "bare_work_function_eV": 4.57}, "fit": "6 cells of Hf(0001) on 2 of Mo₃B₂(110), with [11-20] along [001], in 53.4 Å² and 90 atoms; the film is strained by +2.8% and −1.3% in the plane and −0.4% along its normal", "values": {"work_of_separation_J_per_m2": 6.13, "shortest_distance_across_A": 2.46, "contact_potential_eV": -0.49}, "standard_errors": {}, "definitions": {"work_of_separation_J_per_m2": "The energy to part the interface into two relaxed slabs, with the film still strained.", "shortest_distance_across_A": "The shortest distance between an atom of the substrate and one of the film.", "contact_potential_eV": "The film's work function less the substrate's, on the bare faces that join."}, "search": ["the learned potential PET-MAD, with D3's dispersion, relaxed 30 placings of 3 pairs of endings, and has a work of separation of 6.37 J/m² for this one", "Mo₃B₂ ends, before relaxing and in one cell of its face, in B, Mo at 0.5 Å, Mo₂ at 1.2 Å, Mo at 1.8 Å", "Hf ends, before relaxing and in one cell of its face, in Hf, Hf at 2.5 Å"], "other_endings": ["in the same DFT with Mo₃B₂ ending in B, Mo₂B₂ at 1.0 Å, B at 1.9 Å, Mo at 2.4 Å, which ranks 0.52 J/m² behind: contact potential −0.46 eV and work of separation 5.39 J/m², with a bare work function of 5.03 eV for Mo₃B₂ and Hf–B nearest across (its joined cell's furthest atom, of Hf, moved 1.69 Å; less sure, for a rearranged joined cell)", "in the same DFT with Mo₃B₂ ending in Mo, Mo₂ at 0.7 Å, Mo at 1.3 Å, B at 1.8 Å, which ranks 1.18 J/m² behind: contact potential −0.31 eV and work of separation 4.73 J/m², with a bare work function of 4.88 eV for Mo₃B₂ and Hf–Mo nearest across (its joined cell's furthest atom, of Hf, moved 0.40 Å)"], "bonding": "shortest distance across 2.46 Å (Hf–B, the film's atom first); contacts within 1.17 times their covalent radii and 0.7 Å of both atoms' shortest: Hf–B 15.0 per nm² at 2.46–2.56 Å, Hf–Mo 30.0 per nm² at 2.75–3.42 Å", "structure": {"cell_A": [[3.142, 0.0, 0.0], [0.0, 17.0, 0.0], [0.0, 0.0, 38.4]], "symbols": "Mo Mo B B B Mo Mo Mo Mo B Mo Mo B B B Mo Mo Mo Mo B Mo Mo B B B Mo Mo Mo Mo B Mo Mo B B B Mo Mo Mo Mo B Mo Mo B B B Mo Mo Mo Mo B Mo Mo B B B Mo Mo Mo Mo B Hf Hf Hf Hf Hf Hf Hf Hf Hf Hf Hf Hf Hf Hf Hf Hf Hf Hf Hf Hf Hf Hf Hf Hf Hf Hf Hf Hf Hf Hf", "substrate_atoms": 60, "positions_from_the_learned_potential_A": [[1.57, 3.71, 7.75], [1.57, 0.54, 7.75], [3.14, 5.44, 7.69], [3.14, 7.32, 7.69], [3.14, 2.12, 8.44], [1.57, 6.38, 9.04], [3.14, 0.03, 9.7], [3.14, 4.22, 9.7], [1.57, 2.13, 10.38], [0.0, 6.38, 10.88], [1.57, 7.84, 11.86], [1.57, 4.91, 11.86], [0.0, 1.17, 11.83], [0.0, 3.08, 11.83], [0.0, 6.38, 12.79], [1.57, 2.12, 13.3], [0.0, 4.25, 13.94], [0.0, 17.0, 13.94], [1.57, 6.37, 14.62], [0.01, 2.12, 15.11], [1.58, 3.63, 16.06], [1.59, 0.62, 16.06], [3.14, 5.43, 16.08], [3.14, 7.32, 16.08], [0.02, 2.12, 16.96], [1.56, 6.37, 17.6], [0.04, 0.03, 18.23], [0.02, 4.22, 18.24], [1.61, 2.13, 18.6], [3.12, 6.37, 19.31], [1.57, 12.21, 7.75], [1.57, 9.04, 7.75], [3.14, 13.94, 7.69], [3.14, 15.82, 7.69], [3.14, 10.62, 8.44], [1.57, 14.88, 9.04], [3.14, 8.53, 9.7], [3.14, 12.72, 9.7], [1.57, 10.63, 10.38], [0.0, 14.88, 10.88], [1.57, 16.34, 11.86], [1.57, 13.41, 11.86], [0.0, 9.67, 11.83], [0.0, 11.58, 11.83], [0.0, 14.88, 12.79], [1.57, 10.62, 13.3], [3.14, 12.75, 13.94], [3.14, 8.49, 13.94], [1.58, 14.87, 14.62], [3.14, 10.62, 15.11], [1.57, 12.13, 16.06], [1.56, 9.12, 16.06], [0.0, 13.93, 16.08], [0.01, 15.82, 16.08], [3.12, 10.62, 16.96], [1.58, 14.87, 17.6], [3.11, 8.53, 18.24], [3.13, 12.72, 18.24], [1.54, 10.63, 18.61], [0.02, 14.87, 19.3], [0.73, 7.52, 30.71], [2.31, 6.54, 28.31], [0.74, 7.55, 25.75], [2.58, 6.55, 23.16], [1.48, 7.91, 20.51], [2.3, 4.68, 30.71], [0.74, 3.7, 28.31], [2.31, 4.72, 25.75], [0.72, 3.76, 23.33], [1.61, 4.85, 20.53], [0.73, 1.85, 30.71], [2.31, 0.87, 28.31], [0.74, 1.89, 25.75], [2.11, 0.85, 23.3], [0.13, 2.11, 20.9], [2.3, 16.02, 30.71], [0.74, 15.04, 28.31], [2.31, 16.05, 25.75], [0.49, 15.04, 23.15], [1.67, 16.4, 20.51], [0.73, 13.18, 30.71], [2.31, 12.2, 28.31], [0.74, 13.22, 25.75], [2.32, 12.25, 23.33], [1.53, 13.36, 20.52], [2.3, 10.35, 30.71], [0.74, 9.37, 28.31], [2.31, 10.39, 25.75], [0.96, 9.34, 23.31], [3.03, 10.62, 20.9]], "relaxed_positions_A": [[1.57, 3.71, 7.75], [1.57, 0.54, 7.75], [3.14, 5.44, 7.69], [3.14, 7.32, 7.69], [3.14, 2.12, 8.44], [1.57, 6.38, 9.04], [3.14, 0.03, 9.7], [3.14, 4.22, 9.7], [1.57, 2.13, 10.38], [0.0, 6.38, 10.88], [1.57, 7.84, 11.86], [1.57, 4.91, 11.86], [0.0, 1.17, 11.83], [0.0, 3.08, 11.83], [0.0, 6.38, 12.79], [1.57, 2.12, 13.3], [0.0, 4.25, 13.94], [0.0, 17.0, 13.94], [1.57, 6.37, 14.64], [0.01, 2.13, 15.11], [1.58, 3.64, 16.07], [1.58, 0.61, 16.06], [3.14, 5.42, 16.09], [3.13, 7.32, 16.09], [0.02, 2.12, 16.96], [1.55, 6.37, 17.6], [0.04, 0.03, 18.24], [0.01, 4.22, 18.25], [1.6, 2.12, 18.59], [3.11, 6.37, 19.31], [1.57, 12.21, 7.75], [1.57, 9.04, 7.75], [3.14, 13.94, 7.69], [3.14, 15.82, 7.69], [3.14, 10.62, 8.44], [1.57, 14.88, 9.04], [3.14, 8.53, 9.7], [3.14, 12.72, 9.7], [1.57, 10.63, 10.38], [0.0, 14.88, 10.88], [1.57, 16.34, 11.86], [1.57, 13.41, 11.86], [0.0, 9.67, 11.83], [0.0, 11.58, 11.83], [0.0, 14.88, 12.79], [1.57, 10.62, 13.3], [3.14, 12.75, 13.94], [3.14, 8.5, 13.94], [1.58, 14.88, 14.64], [3.14, 10.63, 15.11], [1.57, 12.14, 16.07], [1.56, 9.11, 16.06], [0.01, 13.92, 16.09], [0.01, 15.82, 16.09], [3.13, 10.62, 16.96], [1.59, 14.88, 17.6], [3.11, 8.53, 18.24], [3.14, 12.72, 18.25], [1.55, 10.62, 18.59], [0.03, 14.87, 19.31], [0.71, 7.54, 30.75], [2.28, 6.56, 28.34], [0.72, 7.58, 25.79], [2.44, 6.56, 23.31], [1.47, 7.89, 20.54], [2.28, 4.71, 30.75], [0.71, 3.73, 28.34], [2.29, 4.74, 25.79], [0.69, 3.76, 23.37], [1.62, 4.86, 20.56], [0.71, 1.87, 30.75], [2.28, 0.89, 28.34], [0.72, 1.91, 25.79], [2.13, 0.87, 23.36], [0.14, 2.1, 20.93], [2.28, 16.04, 30.75], [0.71, 15.06, 28.34], [2.29, 16.08, 25.79], [0.57, 15.06, 23.29], [1.67, 16.38, 20.54], [0.71, 13.21, 30.75], [2.28, 12.23, 28.34], [0.72, 13.24, 25.79], [2.29, 12.25, 23.38], [1.53, 13.36, 20.55], [2.28, 10.37, 30.75], [0.71, 9.39, 28.34], [2.29, 10.41, 25.79], [0.88, 9.36, 23.37], [3.01, 10.61, 20.92]], "largest_force_eV_per_A": 0.033}, "run_times": ["structure search with the learned potential PET-MAD and D3 (90 atoms): 130 s on 16 vCPUs (AMD EPYC).", "r²SCAN+rVV10 relaxation of a slab in our DFT code, 7 runs (30 to 90 atoms): 49 to 565 s each on 16 vCPUs (AMD EPYC, Intel Xeon).", "r²SCAN+rVV10 single point of a slab in our DFT code, 7 runs (30 to 90 atoms): 29 to 238 s each on 16 vCPUs (AMD EPYC, Intel Xeon)."]}